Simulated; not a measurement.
{"formula": "HfZr2CoCu2Al3", "space_group": "Amm2", "property": "relaxed structure and formation energy", "method": {"name": "r²SCAN", "program": "dft", "known_error": "On alloys and other crystals with few anions or none in our tests, it missed measured formation enthalpies by 0.05 eV per atom and volumes by 1.5% on average. Its competing phases and elements may have used any of our builds. Put on one zero, their energies agreed within 0.13 meV per atom in nine of ten, but about one magnetic run in fifty ended in another state."}, "notes": ["A learned potential took the relaxation's first steps, and DFT finished it. No distortion of lower symmetry was looked for, except any that an order of spins or orbitals brings, so the crystal may be unstable against one.", "The values with spin–orbit coupling rest on a further run, with no atom moved. All the others leave it out.", "The hull is built from a list of measured and predicted phases of these elements, in the same method. Most of those were relaxed by a learned potential and then loosely by DFT, which in a few left the potential's cell as it was.", "In our tests the cohesive energies of 22 transition metals missed by 0.4 eV per atom on average, and a compound carries its elements' errors in proportion.", "The states at the Fermi level are averaged over about 0.1 eV.", "A label such as Al1 counts that element's sites, in the structure's order.", "Our list of phases has no other structure of this formula, so none was compared.", "r²SCAN puts the magnetic metals Cr, Fe and Co too low in energy beside many of their compounds, so one that has been made can seem unstable, most of all where that element is among its competing phases. In our tests, the formation energies of CoSb, Co₂P, Zr₂Co, HfCo₂, FeGe, FeSi and Cr₃Si lay about 0.1 to 0.2 eV per atom above measured ones, but those of Pt's alloys with Cr or Fe (CrPt₃, FePt, FePt₃ and Fe₃Pt) lay about as far below."], "structure": {"cell": {"a": 4.023, "b": 11.11, "c": 6.475}, "sites": [["Hf", "2a", 0, 0, 0], ["Zr", "4d", 0, 0.2028, 0.3921], ["Co", "2a", 0, 0, 0.6004], ["Cu", "4e", 0.5, 0.1647, 0.0946], ["Al", "2b", 0.5, 0, 0.355], ["Al", "4e", 0.5, 0.1209, 0.7162]], "relaxed_in": "r²SCAN", "before_relaxation": {"source": "a calculated one from the Open Quantum Materials Database", "space_group": "Amm2", "cell": {"a": 4.031, "b": 11.152, "c": 6.507}, "sites": [["Hf", "2a", 0, 0, 0], ["Zr", "4d", 0, 0.2031, 0.3917], ["Co", "2a", 0, 0, 0.6016], ["Cu", "4e", 0.5, 0.1643, 0.0941], ["Al", "2b", 0.5, 0, 0.3553], ["Al", "4e", 0.5, 0.1212, 0.7157]]}}, "values": {"formation_energy_eV_per_atom": -0.497, "energy_above_hull_meV_per_atom": 4, "cohesive_energy_eV_per_atom": 5.06, "band_gap_eV": 0.0, "states_at_fermi_level_per_eV_per_atom": 0.69, "unenhanced_sommerfeld_coefficient_mJ_per_K2_per_mol_of_atoms": 1.62, "density_g_per_cm3": 7.2, "volume_Å3_per_atom": 16.08, "magnetic_order": "none", "formation_energy_with_spin_orbit_eV_per_atom": -0.498, "band_gap_with_spin_orbit_eV": 0.0, "states_at_fermi_level_with_spin_orbit_per_eV_per_atom": 0.69, "dimensions_of_bonding": 3, "is_polar": true, "nearest_neighbours_Å": {"Cu–Al": 2.49, "Co–Al": 2.53, "Hf–Co": 2.59, "Zr–Co": 2.63}, "neighbours": {"Hf": "1 Co at 2.59 Å, 4 Cu at 2.79 Å, 6 Al (4 at 3.04 and 2 at 3.05 Å) and 4 Zr (2 at 3.38 and 2 at 3.39 Å)", "Zr": "1 Co at 2.63 Å, 4 Cu at 2.82 Å, 6 Al (4 at 3.03 and 2 at 3.05 Å), 2 Hf at 3.38 and 3.39 Å and 2 Zr at 3.40 Å", "Co": "6 Al (4 at 2.53 and 2 at 2.56 Å), 1 Hf at 2.59 Å and 2 Zr at 2.63 Å", "Cu": "3 Al (1 at 2.49, 1 at 2.50 and 1 at 2.51 Å), 2 Hf at 2.79 Å and 4 Zr at 2.82 Å", "Al1": "2 Cu at 2.49 Å, 2 Co at 2.56 Å, 2 Al at 2.70 Å, 4 Zr at 3.03 Å and 2 Hf at 3.05 Å", "Al2": "2 Cu at 2.50 and 2.51 Å, 2 Co at 2.53 Å, 2 Al at 2.69 and 2.70 Å, 4 Zr (2 at 3.03 and 2 at 3.05 Å) and 2 Hf at 3.04 Å"}, "shortest_distances_of_other_pairs_Å": {"Cu–Cu": 3.66}, "lowest_mixture_of_other_formulas": [{"formula": "ZrCuAl", "space_group": "P-62m", "share_of_atoms": 0.476, "formation_energy_eV_per_atom": -0.475, "structure_is_from": "Alexandria"}, {"formula": "Zr2CuAl3", "space_group": "R-3m", "share_of_atoms": 0.191, "formation_energy_eV_per_atom": -0.569, "structure_is_by_analogy": true}, {"formula": "Hf3CoCu2Al3", "space_group": "P-62m", "share_of_atoms": 0.143, "formation_energy_eV_per_atom": -0.483, "structure_is_by_analogy": true}, {"formula": "Co2HfAl", "space_group": "Fm-3m", "share_of_atoms": 0.127, "formation_energy_eV_per_atom": -0.554, "structure_is_from": "the Materials Project"}, {"formula": "HfCo", "space_group": "Pm-3m", "share_of_atoms": 0.064, "formation_energy_eV_per_atom": -0.412, "structure_is_from": "the Materials Project"}], "energy_above_that_mixture_meV_per_atom": 4}, "notes_on_the_results": {"notes": ["The formation energy is relative to hcp Hf, ω-Zr (lower in r²SCAN than its usual form), ferromagnetic fcc Co (lower in r²SCAN than its usual form), fcc Cu and fcc Al.", "No lower state came from starting with parallel or opposed spins. The first, coarse run had moments, which died in the relaxation."]}, "run_times": {"relaxation_and_ground_state": ["The learned potential PET-OMat, first guess at the structure, which DFT may not use (9 atoms): 13 s on 4 vCPUs (AMD EPYC).", "r²SCAN single point, 9 runs (9 atoms): from 15 s (224 k-points, light settings) to 39 s (224 k-points, spin-polarised, light settings) on 4 vCPUs, summing to 3.7 min.", "r²SCAN single point, 5 runs (18 atoms, spin-polarised, light settings): from 18 s (128 k-points) to 34 s (162 k-points) on 16 vCPUs (AMD EPYC), summing to 2.1 min.", "r²SCAN relaxation, 2 runs (9 atoms, 288 k-points, spin-polarised, 6 steps): 28 to 35 s each on 16 vCPUs (AMD EPYC).", "r²SCAN single point with band energies (9 atoms, 300 k-points, bands at 247 k-points): 21 s on 16 vCPUs (AMD EPYC).", "r²SCAN single point with density of states (9 atoms, 147 k-points, 1,176-point k-mesh for the density of states): 15 s on 16 vCPUs (AMD EPYC).", "r²SCAN+SOC single point with density of states (9 atoms, 147 k-points, 1,176-point k-mesh for the density of states): 38 s on 16 vCPUs (AMD EPYC).", "Together these used 86 vCPU-minutes."]}}